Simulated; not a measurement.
{"formula": "SrHg3", "space_group": "P6_3/mmc", "property": "pair of antisites", "of": {"defect": "Hg and Sr on each other's sites", "charge": 0}, "method": {"name": "r²SCAN supercell, relaxed in a fixed cell", "program": "dft", "known_error": "It wasn't checked against measurement; in our tests larger cells changed it by up to 0.52 eV, and may change it by more where the two atoms aren't neighbours or leave their sites."}, "notes": ["The values leave out spin–orbit coupling."], "caution": "Some of these results are doubtful; see the notes after them.", "structure": {"cell": {"a": 7.013, "c": 5.124}, "sites": [["Sr", "2c", "1/3", "2/3", 0.25], ["Hg", "6h", 0.8453, 0.6906, 0.25]], "relaxed_in": "r²SCAN", "starting_structure": "a calculated one from the Materials Project"}, "values": {"energy_to_exchange_two_nearby_atoms_eV": null}, "ground_state": {"method": "r²SCAN", "program": "dft", "energy_above_hull_meV_per_atom": 0, "magnetic_order": "none"}, "notes_on_the_results": {"notes": ["Its energy isn't settled. One Hg lies 6.0 Å away, about as far as the supercell reaches, yet its bond to one Hg, which is 6.0 Å from the defect, goes from 3.76 to 3.33 Å. So the distortion may be that of the defect and its copies together, and a lone one's may differ. In a supercell of 48 atoms that repeats every 10.2 Å, the calculation gave 1.31 eV for the exchange of Hg–Sr (3.36 Å). A lone swap's energy in this crystal may be very different, so nothing here counts as a value. A learned potential (PET-OMat) gave DFT its first guess."]}, "run_times": {"this_property": ["The learned potential PET-OMat, relaxations of a supercell with an antisite pair (48 atoms, 2 defect positions): 29 s on 16 vCPUs (Intel Xeon).", "r²SCAN relaxation in a fixed cell, 3 runs (48 atoms, 3×3×3 k-mesh): from 3.2 min (7 steps) to 4.2 min (5 steps) on 16 vCPUs (Intel Xeon), summing to 11 min.", "r²SCAN single point, 2 runs (8 atoms): 10 s (162 k-points) and 22 s (900 k-points) on 4 vCPUs (Intel Xeon).", "r²SCAN single point, 2 runs (48 atoms, 150 k-points): 5.0 to 6.0 min each on 16 vCPUs (Intel Xeon).", "Together these used 6.0 vCPU-hours.", "Its runs, timed or not, include those on the perfect crystal."]}}